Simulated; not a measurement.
{"material": "Pnma Pt₂Ge₃(001) on Fm-3m Al(110)", "family": "joints between two conductors", "design": {"substrate": "Al", "film": "Pt2Ge3", "fit": 1}, "method": "One abrupt interface between two stoichiometric slabs in vacuum, at 0 K, with the film strained to the substrate. Indices are on the axes of each space group's standard setting. Each crystal was relaxed beforehand in r²SCAN+rVV10 in VASP. The learned potential PET-MAD ranked its faces and endings, and with D3 chose the arrangement, and but for magnetic metals and some other magnets set the film's thinning and inner displacements and each slab's far face, which DFT holds as they are. r²SCAN+rVV10 in our DFT code (PAW, 480 eV, dipole correction) relaxed up to 6 Å on each side of the interface, and the same atoms of each slab alone, for up to three pairs of endings. The values are those of the pair with the highest work of separation less the cost of its two cuts, which is the potential's less what the bare slabs gain in DFT.", "check_against_measurements": {"summary": "The works were compared with published values for 30 pairs. The 6 pairs of solid elements, whose values rest on estimated surface energies, were 0.27 J/m² off (root mean square), but the 24 of a metal on a carbide, nitride or boride, mostly measured as liquid drops and then raised by 28% (the median by which the solid metals' calculated surface energies exceed their liquids' measured surface tensions), were 1.3 J/m² too high on average, and their differences hardly beat predicting none (1.15 against 1.26 J/m²). The work functions of 41 faces, nearly all of elements, were 0.31 eV off, and 0.11 eV too low on average. Works between other compounds, and the distance, are unchecked. About a fifth of the library was added after this comparison: most of its magnets, ordered alloys and semimetals, every crystal of over 24 atoms, and those with Pr, Nd or a noble gas.", "properties": {"work of separation": {"bar": "missed, with an error in a change of 1.18 J/m², against a bar of 0.45 and 1.44 for predicting no change", "least_change_taken_as_resolved": "1.45 J/m²"}, "contact potential": {"bar": "missed, with an error in a change of 0.41 eV, against a bar of 0.30 and 0.82 for predicting no change", "least_change_taken_as_resolved": "0.45 eV"}}}, "warnings": ["Nothing tests how far the two crystals would react in time, or whether this interface could be grown. Other faces, endings or oxygen contents can give very different values."], "caution": "Some of these results are doubtful; see the notes after them.", "substrate": {"formula": "Al", "space_group": "Fm-3m", "lattice_lengths_A": [3.978, 3.978, 3.978], "face": "(110)", "cells_in_the_ending": 1, "outer_planes_before_relaxing": "Al, Al at 1.4 Å, Al at 2.8 Å", "bare_work_function_eV": 4.21}, "film": {"formula": "Pt2Ge3", "space_group": "Pnma", "lattice_lengths_A": [16.372, 3.434, 6.205], "face": "(001)", "cells_in_the_ending": 1, "outer_planes_before_relaxing": "Ge₂, PtGe at 0.7 Å, Pt at 0.9 Å, Pt₂ at 1.5 Å", "on_the_relaxed_bare_face": "each element's outermost atom lies at a depth of 0.0 Å for Ge and 0.8 Å for Pt", "note": "The lattice lengths are the unstrained crystal's, and the bare levels the strained film's.", "bare_work_function_eV": 4.72}, "fit": "2 cells of Pt₂Ge₃(001) on 10 of Al(110), with [010] along [1-1-1], in 111.9 Å² and 170 atoms; the film is strained by +3.4% and −3.7% in the plane and +0.4% along its normal", "values": {"work_of_separation_J_per_m2": 2.05, "shortest_distance_across_A": 2.48, "contact_potential_eV": 0.51}, "standard_errors": {}, "definitions": {"work_of_separation_J_per_m2": "The energy to part the interface into two relaxed slabs, with the film still strained.", "shortest_distance_across_A": "The shortest distance between an atom of the substrate and one of the film.", "contact_potential_eV": "The film's work function less the substrate's, on the bare faces that join."}, "search": ["the learned potential PET-MAD, with D3's dispersion, relaxed 32 placings of 2 pairs of endings, and has a work of separation of 2.24 J/m² for this one", "Pt₂Ge₃ ends, before relaxing and in one cell of its face, in Ge₂, PtGe at 0.7 Å, Pt at 0.9 Å, Pt₂ at 1.5 Å"], "other_endings": ["in the same DFT with Pt₂Ge₃ ending in Ge, Pt at 0.9 Å, PtGe at 1.6 Å, Ge at 2.2 Å (the cut goes through a plane of Ge₂, and leaves it partly filled, with Ge), which ranks 0.21 J/m² behind: contact potential +0.50 eV and work of separation 1.93 J/m², with a bare work function of 4.72 eV for Pt₂Ge₃ and Pt–Al nearest across (its joined cell's furthest atom, of Ge, moved 4.05 Å; less sure, for a rearranged joined cell and the start of a reaction or of mixing)"], "bonding": "shortest distance across 2.48 Å (Pt–Al, the film's atom first); contacts within 1.17 times their covalent radii and 0.7 Å of both atoms' shortest: Pt–Al 12.5 per nm² at 2.48–3.00 Å, Ge–Al 11.6 per nm² at 2.50–2.80 Å", "structure": {"cell_A": [[5.625, 3.978, 0.0], [-11.251, 11.933, 0.0], [0.0, 0.0, 38.4]], "symbols": "Al Al Al Al Al Al Al Al Al Al Al Al Al Al Al Al Al Al Al Al Al Al Al Al Al Al Al Al Al Al Al Al Al Al Al Al Al Al Al Al Al Al Al Al Al Al Al Al Al Al Al Al Al Al Al Al Al Al Al Al Al Al Al Al Al Al Al Al Al Al Al Al Al Al Al Al Al Al Al Al Al Al Al Al Al Al Al Al Al Al Ge Ge Ge Pt Pt Pt Pt Ge Ge Ge Ge Ge Ge Pt Pt Pt Pt Ge Ge Ge Ge Ge Ge Pt Pt Pt Pt Ge Ge Ge Ge Ge Ge Pt Pt Pt Pt Ge Ge Ge Ge Ge Ge Pt Pt Pt Pt Ge Ge Ge Ge Ge Ge Pt Pt Pt Pt Ge Ge Ge Ge Ge Ge Pt Pt Pt Pt Ge Ge Ge Ge Ge Ge Pt Pt Pt Pt Ge Ge Ge", "substrate_atoms": 90, "positions_from_the_learned_potential_A": [[-8.44, 11.93, 7.25], [-7.03, 13.92, 8.57], [2.81, 3.98, 10.04], [-7.03, 13.92, 11.41], [-8.44, 11.93, 12.85], [-7.03, 13.91, 14.21], [-8.48, 11.89, 15.61], [-7.22, 13.89, 16.88], [-8.59, 11.81, 18.41], [-5.63, 7.96, 7.25], [-4.22, 9.94, 8.57], [-5.62, 11.93, 10.04], [-4.22, 9.94, 11.41], [-5.63, 7.96, 12.85], [-4.23, 9.93, 14.25], [-5.62, 8.02, 15.81], [-4.2, 10.02, 17.58], [-5.25, 6.85, 19.2], [-5.63, 11.93, 7.25], [-4.22, 13.92, 8.57], [-5.62, 15.91, 10.04], [-4.22, 13.92, 11.41], [-5.63, 11.93, 12.85], [-4.22, 13.91, 14.23], [-5.58, 11.93, 15.68], [-4.06, 13.74, 16.98], [-5.93, 12.54, 18.71], [-2.81, 3.98, 7.25], [-1.41, 5.97, 8.57], [-2.81, 7.95, 10.04], [-1.41, 5.96, 11.41], [-2.81, 3.98, 12.85], [-1.41, 5.99, 14.27], [-2.78, 3.98, 15.57], [-1.32, 6.07, 17.14], [-2.68, 3.98, 18.19], [-2.81, 7.96, 7.25], [-1.41, 9.94, 8.57], [-2.81, 11.93, 10.04], [-1.41, 9.94, 11.41], [-2.81, 7.96, 12.85], [-1.38, 9.95, 14.25], [-2.85, 8.01, 15.68], [-1.35, 9.79, 17.02], [-2.76, 7.93, 18.65], [-2.81, 11.93, 7.25], [-7.03, 9.94, 8.57], [-8.44, 11.93, 10.04], [-7.03, 9.94, 11.41], [-2.81, 11.93, 12.85], [-7.02, 9.92, 14.25], [-2.79, 11.84, 15.61], [-6.91, 10.11, 17.05], [-2.15, 11.93, 18.2], [-0.0, 0.0, 7.25], [1.41, 1.99, 8.57], [0.0, 3.98, 10.04], [1.41, 1.99, 11.41], [-11.25, 11.93, 12.85], [1.39, 1.99, 14.24], [-5.63, 15.87, 15.68], [1.35, 1.99, 17.09], [-5.63, 15.3, 18.4], [-0.0, 3.98, 7.25], [1.41, 5.97, 8.57], [0.0, 7.95, 10.04], [1.41, 5.96, 11.41], [0.0, 3.98, 12.85], [1.41, 5.96, 14.25], [-0.01, 4.0, 15.72], [1.38, 6.04, 17.06], [-0.06, 4.05, 18.88], [-0.0, 7.96, 7.25], [-4.22, 5.97, 8.57], [-5.62, 7.95, 10.04], [-4.22, 5.96, 11.41], [0.0, 7.96, 12.85], [-4.22, 6.0, 14.24], [0.03, 7.96, 15.61], [-4.09, 6.03, 16.99], [0.2, 8.15, 18.46], [2.81, 3.98, 7.25], [-1.41, 1.99, 8.57], [-2.81, 3.98, 10.04], [-1.41, 1.99, 11.41], [2.81, 3.98, 12.85], [-1.39, 1.98, 14.25], [2.78, 4.01, 15.64], [-1.34, 1.94, 17.11], [2.61, 4.14, 18.39], [2.21, 5.34, 31.15], [-0.53, 10.01, 31.08], [-6.65, 12.99, 30.56], [-2.83, 10.29, 30.39], [-0.09, 5.79, 30.31], [-7.17, 10.73, 29.86], [1.38, 3.4, 29.75], [0.39, 8.15, 29.69], [3.77, 2.97, 29.24], [-4.9, 10.38, 28.98], [-2.29, 9.37, 28.2], [0.31, 4.94, 28.03], [-7.58, 11.67, 27.62], [2.68, 4.52, 27.37], [-0.03, 9.0, 27.32], [-7.07, 14.0, 26.83], [-4.36, 9.51, 26.72], [-0.55, 6.69, 26.5], [-6.7, 9.92, 26.06], [1.92, 2.43, 25.88], [2.14, 5.42, 25.14], [-0.48, 9.79, 24.97], [-6.69, 13.24, 24.52], [-2.78, 10.31, 24.26], [-0.1, 5.82, 24.22], [-7.03, 10.93, 23.71], [1.35, 3.21, 23.63], [0.38, 8.13, 23.34], [3.75, 3.03, 22.9], [-4.87, 10.18, 22.79], [-2.38, 9.52, 21.89], [0.36, 5.1, 21.91], [-7.63, 11.84, 21.39], [2.55, 4.43, 21.08], [-0.16, 8.86, 20.97], [-6.85, 14.2, 20.52], [-4.53, 9.19, 20.34], [-0.69, 6.43, 20.1], [-6.78, 10.07, 19.74], [2.02, 2.11, 19.77], [-0.61, 3.36, 31.15], [-3.34, 8.02, 31.08], [-9.46, 11.0, 30.56], [-5.64, 8.31, 30.39], [-2.9, 3.8, 30.31], [-4.36, 12.72, 29.86], [4.19, 5.39, 29.75], [-2.42, 6.16, 29.69], [0.96, 0.99, 29.24], [-7.72, 8.39, 28.98], [-5.1, 7.38, 28.2], [-2.5, 2.95, 28.03], [-4.77, 13.66, 27.62], [-0.13, 2.54, 27.37], [-2.84, 7.02, 27.32], [-9.88, 12.01, 26.83], [-1.54, 11.5, 26.72], [-3.36, 4.7, 26.5], [-3.89, 11.91, 26.06], [4.73, 4.42, 25.88], [-0.67, 3.43, 25.14], [-3.28, 7.92, 24.97], [-9.38, 10.98, 24.54], [-5.69, 8.22, 24.33], [-2.95, 3.79, 24.21], [-4.48, 12.6, 23.74], [4.27, 5.38, 23.65], [-2.42, 6.14, 23.44], [0.96, 0.8, 22.98], [-7.78, 8.61, 22.89], [-5.11, 7.16, 22.13], [-2.44, 2.84, 21.86], [-4.72, 13.47, 21.44], [0.03, 2.78, 21.16], [-2.82, 7.07, 21.12], [-10.03, 11.83, 20.62], [-7.12, 7.7, 20.64], [-3.37, 4.7, 20.49], [-3.92, 11.54, 19.95], [-1.13, 1.21, 19.76]], "relaxed_positions_A": [[-8.44, 11.93, 7.25], [-7.03, 13.92, 8.57], [2.81, 3.98, 10.04], [-7.03, 13.92, 11.41], [-8.44, 11.93, 12.85], [-7.03, 13.93, 14.24], [-8.48, 11.91, 15.63], [-7.21, 13.9, 16.92], [-8.6, 11.81, 18.46], [-5.63, 7.96, 7.25], [-4.22, 9.94, 8.57], [-5.62, 11.93, 10.04], [-4.22, 9.94, 11.41], [-5.63, 7.96, 12.85], [-4.23, 9.93, 14.31], [-5.64, 8.03, 15.9], [-4.21, 10.08, 17.59], [-5.21, 6.8, 19.33], [-5.63, 11.93, 7.25], [-4.22, 13.92, 8.57], [-5.62, 15.91, 10.04], [-4.22, 13.92, 11.41], [-5.63, 11.93, 12.85], [-4.22, 13.93, 14.25], [-5.59, 11.96, 15.68], [-4.08, 13.77, 17.0], [-5.89, 12.53, 18.75], [-2.81, 3.98, 7.25], [-1.41, 5.97, 8.57], [-2.81, 7.95, 10.04], [-1.41, 5.96, 11.41], [-2.81, 3.98, 12.85], [-1.42, 5.99, 14.3], [-2.79, 3.99, 15.6], [-1.36, 6.06, 17.17], [-2.73, 3.95, 18.25], [-2.81, 7.96, 7.25], [-1.41, 9.94, 8.57], [-2.81, 11.93, 10.04], [-1.41, 9.94, 11.41], [-2.81, 7.96, 12.85], [-1.39, 9.96, 14.27], [-2.86, 7.99, 15.71], [-1.38, 9.78, 17.05], [-2.81, 7.97, 18.71], [-2.81, 11.93, 7.25], [-7.03, 9.94, 8.57], [-8.44, 11.93, 10.04], [-7.03, 9.94, 11.41], [-2.81, 11.93, 12.85], [-7.02, 9.92, 14.29], [-2.8, 11.85, 15.65], [-6.91, 10.17, 17.11], [-2.08, 11.96, 18.24], [-0.0, 0.0, 7.25], [1.41, 1.99, 8.57], [0.0, 3.98, 10.04], [1.41, 1.99, 11.41], [-11.25, 11.93, 12.85], [1.39, 1.99, 14.28], [-5.62, 15.87, 15.72], [1.36, 2.01, 17.14], [-5.64, 15.28, 18.47], [-0.0, 3.98, 7.25], [1.41, 5.97, 8.57], [0.0, 7.95, 10.04], [1.41, 5.96, 11.41], [0.0, 3.98, 12.85], [1.41, 5.96, 14.28], [-0.02, 4.0, 15.75], [1.37, 6.02, 17.08], [-0.08, 4.0, 18.88], [-0.0, 7.96, 7.25], [-4.22, 5.97, 8.57], [-5.62, 7.95, 10.04], [-4.22, 5.96, 11.41], [0.0, 7.96, 12.85], [-4.22, 6.0, 14.27], [0.02, 7.96, 15.64], [-4.13, 6.02, 17.04], [0.17, 8.14, 18.52], [2.81, 3.98, 7.25], [-1.41, 1.99, 8.57], [-2.81, 3.98, 10.04], [-1.41, 1.99, 11.41], [2.81, 3.98, 12.85], [-1.39, 1.98, 14.29], [2.79, 4.02, 15.68], [-1.35, 1.94, 17.18], [2.61, 4.16, 18.46], [2.22, 5.32, 31.21], [-0.51, 9.99, 31.13], [-6.63, 12.97, 30.61], [-2.82, 10.27, 30.45], [-0.08, 5.77, 30.36], [-7.16, 10.71, 29.92], [1.39, 3.38, 29.8], [0.41, 8.13, 29.75], [3.78, 2.95, 29.3], [-4.89, 10.36, 29.04], [-2.28, 9.35, 28.25], [0.33, 4.92, 28.09], [-7.57, 11.65, 27.68], [2.69, 4.51, 27.42], [-0.02, 8.98, 27.38], [-7.06, 13.98, 26.89], [-4.34, 9.49, 26.77], [-0.54, 6.67, 26.55], [-6.69, 9.9, 26.11], [1.93, 2.41, 25.94], [2.16, 5.4, 25.2], [-0.46, 9.73, 25.03], [-6.66, 13.22, 24.59], [-2.74, 10.32, 24.3], [-0.09, 5.77, 24.27], [-7.03, 10.91, 23.79], [1.36, 3.19, 23.67], [0.43, 8.07, 23.4], [3.75, 2.98, 22.96], [-4.86, 10.15, 22.89], [-2.36, 9.52, 21.92], [0.37, 5.1, 21.95], [-7.61, 11.83, 21.5], [2.56, 4.39, 21.14], [-0.16, 8.83, 21.04], [-6.8, 14.15, 20.58], [-4.51, 9.19, 20.46], [-0.66, 6.39, 20.14], [-6.73, 10.11, 19.81], [2.08, 2.09, 19.84], [-0.59, 3.34, 31.21], [-3.33, 8.0, 31.13], [-9.45, 10.98, 30.61], [-5.63, 8.29, 30.45], [-2.89, 3.78, 30.36], [-4.35, 12.7, 29.92], [4.2, 5.37, 29.8], [-2.41, 6.14, 29.75], [0.97, 0.97, 29.3], [-7.7, 8.37, 29.04], [-5.09, 7.36, 28.25], [-2.49, 2.93, 28.09], [-4.76, 13.64, 27.68], [-0.12, 2.52, 27.42], [-2.83, 7.0, 27.38], [-9.87, 11.99, 26.89], [-1.53, 11.48, 26.77], [-3.35, 4.68, 26.55], [-3.88, 11.89, 26.11], [4.75, 4.4, 25.94], [-0.66, 3.41, 25.2], [-3.28, 7.92, 25.02], [-9.38, 10.98, 24.6], [-5.69, 8.17, 24.4], [-2.9, 3.82, 24.26], [-4.45, 12.6, 23.81], [4.25, 5.35, 23.72], [-2.4, 6.16, 23.47], [0.94, 0.79, 23.02], [-7.75, 8.6, 22.94], [-5.09, 7.17, 22.2], [-2.4, 2.82, 21.9], [-4.69, 13.44, 21.51], [0.07, 2.78, 21.18], [-2.81, 7.02, 21.11], [-10.02, 11.8, 20.65], [-7.07, 7.74, 20.67], [-3.37, 4.66, 20.55], [-3.87, 11.54, 20.0], [-1.12, 1.18, 19.86]], "largest_force_eV_per_A": 0.024}, "notes_on_the_results": {"warnings": ["The joined cell has rearranged, moving an atom of Al in Al by 1.5 Å, and another search could end elsewhere."]}, "run_times": ["structure search with the learned potential PET-MAD and D3 (170 atoms): 475 s on 16 vCPUs (AMD EPYC).", "r²SCAN+rVV10 relaxation of a slab in our DFT code, 5 runs (80 to 170 atoms): 169 to 687 s each on 16 vCPUs (AMD EPYC, Intel Xeon).", "r²SCAN+rVV10 single point of a slab in our DFT code, 5 runs (80 to 170 atoms): 41 to 652 s each on 16 vCPUs (AMD EPYC, Intel Xeon)."]}